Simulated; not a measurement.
{"material": "P4/nmm LaOBr(001) on P-6m2 WC(10-10)", "what": "A dielectric film's permittivity, and the inverse capacitance of its ideal interface, calculated in r²SCAN+rVV10", "check_against_measurements": "The interface capacitance from this method failed its check against measurements, so it is only an ideal, abrupt interface's and shouldn't be taken for a real device's. On six measured capacitors it did worse than guessing, being about 60 m²/F too low for two of amorphous Al₂O₃, for which sapphire stood in, and from 7 too low to 9 too high for the others. The permittivities were far better than guessing, but also missed the bars that were set beforehand: the static one through a few crystals with soft modes, and the electronic one narrowly.", "cell": {"method": "Both lattices are from r²SCAN+rVV10 in VASP, and the electrode is strained to fit the film. This is the pair's smallest fit, whose faces needn't be those that would grow. The learned potential PET-MAD, with D3's dispersion, relaxed 32 placings and chose the endings and how the two lie. r²SCAN+rVV10 in our DFT code then relaxed the stack to 0.01 eV/Å, within any symmetry that it nearly had, and with the electrode's last 3 Å held where that potential left it. The DFT runs have no spin. It wasn't searched for unstable modes, and nothing tests whether the two would react.", "film": {"bulk_lattice_lengths_A": [4.143, 4.143, 7.401], "atoms": 30, "thickness_between_outer_atoms_A": 35.2, "plane_at_the_interface_before_relaxing": "1 Br"}, "electrode": {"bulk_lattice_lengths_A": [2.905, 2.905, 2.833], "atoms": 16, "thickness_between_outer_atoms_A": 8.0, "plane_at_the_interface_before_relaxing": "2 C", "strain_in_the_plane": "+3.4% and +0.9%"}, "shortest_distance_across": "3.65 Å, from the electrode's W to the film's Br"}, "definitions": "The permittivity is along the film's normal. For a film of thickness t, 1/C per area is t/(ε ε₀) plus this one interface's inverse capacitance, and a capacitor's other interface adds its own. t counts from where the film would begin if all its atoms had the density of its middle, and each Å by which that plane is moved into the film adds 11.29/ε m²/F. A negative value only means that the film acts thinner than t. The added oxide thickness is the same quantity in Å of SiO₂. The electrode's imperfect screening is included. A small part of that, the Fermi level's rise within its bands, was worked out from its levels outside the program. Here t counts from 2.12 Å above the electrode's highest atom. Our DFT code's own output counts t from the input's dielectric_boundary, midway between the two sides, and lacks that small part, so it prints another value.", "with_relaxed_ions": {"method": "r²SCAN+rVV10, on 6×6 k-points with 0.15 eV of Gaussian smearing. A charged sheet over the film draws in 3×10¹² electrons per cm², and the values come from a straight line through the potential's change in the film. The ions relax in its field, at 0 K, with the film free along its normal and in shear but clamped in its plane. Constant forces cancel those that the first relaxation left.", "program": "Our DFT code (PAW, 500 eV)", "known_error": "The permittivity was a median of 4% from measurements at room temperature, on 39 crystals, but four of the five measured above 30 came out 18 to 110% too high. The inverse capacitance failed its check, and in trials on about 40 stacks a thicker film, a tighter relaxation or an electrode's finer k-mesh moved it by up to 0.8 m²/F, but for one that then fell into another structure. Along one direction, this crystal's permittivity was 37% too high in a stack and 23% in the bulk.", "errors_from_the_lines_bend_and_any_leak_alone": {"permittivity": 0.04, "inverse_capacitance_m2_per_F": 0.07}, "static_permittivity": 11.1, "inverse_interface_capacitance_m2_per_F": 6.4, "added_oxide_thickness_A": 2.2}, "with_frozen_ions": {"method": "r²SCAN+rVV10, on 6×6 k-points with 0.15 eV of Gaussian smearing. A charged sheet over the film draws in 3×10¹² electrons per cm², and the values come from a straight line through the potential's change in the film. The ions are frozen.", "program": "Our DFT code (PAW, 500 eV)", "known_error": "The permittivity was 5% too high on average, against 36 measured crystals. This inverse capacitance wasn't compared with measurements. A k-mesh twice as fine moved it by up to 0.3 m²/F on ten electrodes. VASP repeated it within 0.5 on five of the six stacks that had a value in both codes.", "errors_from_the_lines_bend_and_any_leak_alone": {"permittivity": 0.002, "inverse_capacitance_m2_per_F": 0.03}, "electronic_permittivity": 4.27, "inverse_interface_capacitance_m2_per_F": 6.8, "added_oxide_thickness_A": 2.4}, "bulk_crystal": {"method": "The dielectric response of the film's bulk crystal in r²SCAN+rVV10, along the film's normal, at 0 K and in a fixed cell", "program": "our DFT code", "known_error": "Against measurements, the electronic value was 5% too high on average (41 crystals). The static one was a median of 5% off (43), but up to 60% too high where a mode is soft, and over three times too high in rutile.", "pressure_at_this_lattice_GPa": 0.1, "static_permittivity": 11.1, "electronic_permittivity": 4.27}, "structure": {"about": "As relaxed above. The first 30 atoms are the film's.", "cell_in_the_plane_A": [[4.143, 0.0], [0.0, 4.143]], "symbols": "Br La O O La Br Br La O O La Br Br La O O La Br Br La O O La Br Br La O O La Br W C W C W C W C W C W C W C W C", "positions_A": "2.08 -0.01 52.22; 0.01 2.06 50.64; 0.01 -0.01 49.44; 2.08 2.06 49.44; 2.08 -0.01 48.25; 0.01 2.06 46.75; 2.08 -0.01 44.71; 0.01 2.06 43.22; 0.01 -0.01 42.03; 2.08 2.06 42.03; 2.08 -0.01 40.83; 0.01 2.06 39.34; 2.08 -0.01 37.30; 0.01 2.06 35.81; 0.01 -0.01 34.62; 2.08 2.06 34.62; 2.08 -0.01 33.42; 0.01 2.06 31.93; 2.08 -0.01 29.89; 0.01 2.06 28.40; 0.01 -0.01 27.20; 2.08 2.06 27.20; 2.08 -0.01 26.01; 0.01 2.06 24.52; 2.08 -0.01 22.48; 0.01 2.06 20.99; 0.01 4.13 19.79; 2.08 2.06 19.79; 2.08 -0.01 18.60; 0.01 2.06 17.05; 1.04 1.03 6.00; 3.11 1.03 6.68; 0.01 2.06 8.38; 0.01 4.13 9.21; 1.04 1.03 10.88; 3.12 1.03 11.68; 0.01 2.06 13.40; 0.01 4.13 13.97; 3.11 3.10 6.00; 1.04 3.10 6.68; 2.08 4.13 8.38; 2.08 2.06 9.21; 3.11 3.10 10.88; 1.04 3.10 11.68; 2.08 4.13 13.39; 2.08 2.06 13.97"}, "run_times": ["structure search with the learned potential PET-MAD and D3 (46 atoms): 74 s on 16 vCPUs (AMD EPYC).", "r²SCAN+rVV10 relaxation of the stack in our DFT code (46 atoms): 127 s on 16 vCPUs (AMD EPYC).", "r²SCAN+rVV10 gating of the stack with frozen ions in our DFT code (46 atoms): 125 s on 16 vCPUs (AMD EPYC).", "r²SCAN+rVV10 gating of the stack with relaxed ions in our DFT code (46 atoms): 569 s on 16 vCPUs (AMD EPYC).", "r²SCAN+rVV10 dielectric response of the bulk crystal in our DFT code (6 atoms): 66 s on 16 vCPUs (Intel Xeon)."]}